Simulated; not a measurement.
{"formula": "GaS", "space_group": "P-6m2", "property": "Seebeck coefficient against doping and temperature", "of": {"carriers": "electrons"}, "method": {"name": "Boltzmann equation at a constant relaxation time, on r²SCAN's bands with spin–orbit coupling and without rVV10", "program": "The DFT code and BoltzTraP2 26.3.1", "known_error": "In our only tests with gaps over 1 eV in r²SCAN, on three oxides and TiCoSb, whose gaps reach 2.2 eV, it fell short of all 14 measured coefficients, typically by a third. Our checks add no k-points between the lines that a note describes, so a value can occasionally be off by several times what they show, above all where many bands cross near an edge, as in a supercell."}, "notes": ["Each mass is that of one parabolic band with as many electrons and the same conductivity or Seebeck coefficient.", "The values without an axis are for grains of all orientations side by side.", "While one sign of carrier conducts, the coefficient depends on how the relaxation time changes with energy, and not on its length. The second set of values has scattering in proportion to the density of states, which in doped crystals missed measurements by more, nearly always falling short, and sometimes had the wrong sign.", "The highest power factor is sought among the dopings of 10¹⁷ to 10²¹ per cm³ that give the coefficient the carriers' own sign, and leave the Fermi level within 0.5 eV of the gap.", "Doping only moves the Fermi level in the static crystal's bands, which is crude at 10²¹ per cm³. Phonon drag and polarons are left out, and whether the crystal can be so doped or so heated isn't calculated.", "The remaining notes are on the crystal's structure and ground state.", "The gap in r²SCAN+rVV10 is typically 20 to 30% too narrow, by our tests."], "structure": {"cell": {"a": 3.58, "c": 15.522}, "sites": [["Ga", "2g", 0, 0, 0.0785], ["Ga", "2h", "1/3", "2/3", 0.4215], ["S", "2g", 0, 0, 0.3525], ["S", "2i", "2/3", "1/3", 0.1475]], "relaxed_in": "r²SCAN+rVV10", "starting_structure": "a calculated one from the Alexandria database"}, "values": {"net_doping_per_cm3": [1e+18, 1e+19, 1e+20, 1e+21], "seebeck_coefficient_microvolt_per_K": {"300 K": [-604, -406, -211, -50], "600 K": [-674, -475, -278, -98], "900 K": [-718, -519, -322, -137]}, "seebeck_coefficient_with_scattering_by_density_of_states_microvolt_per_K": {"300 K": [-584, -386, -197, -35], "600 K": [-652, -454, -257, -65], "900 K": [-685, -486, -288, -92]}, "seebeck_coefficient_by_axis_microvolt_per_K": {"a": {"300 K": [-607, -409, -213, -50], "600 K": [-675, -477, -279, -100], "900 K": [-720, -522, -324, -140]}, "c": {"300 K": [-590, -392, -202, -49], "600 K": [-667, -469, -272, -86], "900 K": [-705, -507, -309, -116]}}, "conductivity_over_relaxation_time_1e18_per_ohm_m_s": {"300 K": [0.048, 0.48, 4.7, 45], "600 K": [0.046, 0.46, 4.6, 43], "900 K": [0.044, 0.44, 4.3, 41]}, "conductivity_over_relaxation_time_by_axis_1e18_per_ohm_m_s": {"a": {"300 K": [0.06, 0.6, 5.9, 57], "600 K": [0.058, 0.58, 5.8, 55], "900 K": [0.056, 0.56, 5.5, 52]}, "c": {"300 K": [0.024, 0.24, 2.2, 21], "600 K": [0.021, 0.21, 2.1, 19], "900 K": [0.019, 0.19, 1.9, 17]}}, "undoped_seebeck_coefficient_microvolt_per_K": {"900 K": null}, "undoped_seebeck_coefficient_with_scattering_by_density_of_states_microvolt_per_K": {"900 K": 538}, "undoped_seebeck_coefficient_by_axis_microvolt_per_K": {"a": {"900 K": -814}, "c": {"900 K": 836}}, "undoped_conductivity_over_relaxation_time_1e18_per_ohm_m_s": {"900 K": 8.4e-05}, "undoped_conductivity_over_relaxation_time_by_axis_1e18_per_ohm_m_s": {"a": {"900 K": 6.6e-05}, "c": {"900 K": 0.00012}}, "undoped_carriers_of_each_sign_per_cm3": {"900 K": 950000000000000.0}, "fermi_level_above_the_conduction_band_bottom_eV": {"300 K": [-0.12, -0.06, 0.01, 0.16], "600 K": [-0.29, -0.17, -0.04, 0.15], "900 K": [-0.48, -0.3, -0.11, 0.13]}, "conductivity_mass_in_electron_masses": {"300 K": [0.59, 0.59, 0.6, 0.63], "600 K": [0.62, 0.62, 0.62, 0.66], "900 K": [0.65, 0.65, 0.65, 0.7]}, "seebeck_mass_in_electron_masses": {"300 K": [2.4, 2.3, 2.3, 1.7], "600 K": [2.0, 2.0, 2.0, 1.8], "900 K": [1.9, 1.9, 1.9, 1.8]}, "highest_power_factor_over_relaxation_time_1e10_W_per_m_K2_s": {"300 K": 22, "600 K": 48, "900 K": 77}, "doping_at_that_power_factor_per_cm3": {"300 K": 2e+20, "600 K": 4e+20, "900 K": 8e+20}, "seebeck_coefficient_at_that_power_factor_microvolt_per_K": {"300 K": -162, "600 K": -161, "900 K": -156}, "gap_of_these_bands_eV": 1.95}, "ground_state": {"method": "r²SCAN+rVV10", "program": "dft", "energy_above_hull_meV_per_atom": 0, "magnetic_order": "none"}, "notes_on_the_results": {"notes": ["The bands have a gap of 1.95 eV, against a gap of 1.95 eV without spin–orbit coupling.", "The sums count the calculated bands' states within 1.2 eV of the band edges, with BoltzTraP2's limit on the Fermi function's argument (fd._FD_XMAX) set to 60. For the second set, our script finds the mean squared velocity at each energy in bins of 0.005 meV, on up to eight randomly shifted k-meshes.", "BoltzTraP2 interpolated the bands from 347 k-points that symmetry leaves distinct, and misses further points near the edges by about 1 meV. The crystal's lattice planes lie up to 15.5 Å apart, so each k-point near a band edge was put on a line of 12 across the zone, at right angles to those planes. As a check, the sums were repeated with lines of half as many, and with a Fourier series that is smoother from one line to the next, each time with other random shifts. That changes the given tables of Seebeck coefficients and conductivities by 4% or less, with a coefficient's size taken as at least 86 μV/K and at most 500. Any that it changes by over 5%, or doesn't give, is null, as is an axis's coefficient wherever its conductivity is. So is any mass or power factor that rests on one, or itself changes by over 10%, or whose best doping isn't settled.", "The undoped values hang on the gap, and the coefficient above all on the assumption that electrons and holes have the same relaxation time. At 900 K they hold only for a perfect crystal, since a real one's defects can outnumber so few carriers. At 300 and 600 K so few carriers cross the gap that they aren't given."]}, "run_times": {"this_property": ["r²SCAN single point, 2 runs (8 atoms): 7 s (98 k-points) and 10 s (363 k-points) on 4 vCPUs (AMD EPYC).", "r²SCAN single point with band energies, 2 runs (8 atoms, 98 k-points): 8 s (bands at 12 k-points) and 11 s (bands at 53 k-points) on 4 vCPUs (AMD EPYC).", "r²SCAN+SOC single point with band energies, 3 runs (8 atoms, 98 k-points): from 11 s (bands at 32 k-points) to 21 s (bands at 88 k-points) on 16 vCPUs (AMD EPYC), summing to 48 s.", "r²SCAN+SOC single point with band energies (8 atoms, 98 k-points, bands at 196 k-points): 2.7 min on 4 vCPUs (Intel Xeon).", "BoltzTraP2, band interpolation and Boltzmann transport, 3 runs (8 atoms, 12 bands): from 27 s (347 irreducible k-points) to 30 s (284 irreducible k-points) on 4 vCPUs (AMD EPYC), summing to 84 s.", "Together these used 32 vCPU-minutes."]}}